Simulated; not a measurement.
{"formula": "K2AuSb", "space_group": "Cmcm", "property": "lattice thermal conductivity", "of": {"temperature_K": 300}, "method": {"name": "the phonons' Boltzmann equation with three-phonon, four-phonon and isotope scattering, and wave-like tunnelling between branches, on forces from r²SCAN+rVV10", "program": "The DFT code, phono3py 4.13 and FourPhonon 1.3, with our own scripts for the force constants", "known_error": "In our tests near 300 K, some in PBEsol, crystals that were too anharmonic for this method or had imaginary modes came out at 0.3 to 4 times the measured value."}, "notes": ["The crystal is taken as perfectly ordered, and any mixing of its elements on one kind of site, as in a solid solution, would usually lower the conductivity, and greatly if their masses differ widely.", "Wavevectors q are in the reciprocal axes of the conventional cell.", "The values leave out spin–orbit coupling.", "The remaining notes are on the crystal's structure and ground state.", "Without spin–orbit coupling, a narrow gap in r²SCAN+rVV10 of a compound of Sb, Te, Hg or Tl can be too wide as well as too narrow."], "caution": "Some of these results are doubtful; see the notes after them.", "values": {"conductivity_W_per_m_K": null}, "structure": {"cell": {"a": 10.383, "b": 7.841, "c": 6.458}, "sites": [["K", "8g", 0.1701, 0.3329, 0.25], ["Au", "4a", 0, 0, 0], ["Sb", "4c", 0, 0.7308, 0.25]], "relaxed_in": "r²SCAN+rVV10", "starting_structure": "a calculated one from the Materials Project"}, "ground_state": {"method": "r²SCAN+rVV10", "program": "dft", "energy_above_hull_meV_per_atom": 0, "magnetic_order": "none"}, "notes_on_the_results": {"notes": ["The conductivity isn't settled, since at 300 K the calculated widths of its phonons are on average 9.0% of their frequencies, and we trust this perturbation theory only up to 8%. Without four-phonon scattering, whose calculated rates are unsure once they are so high, the mean width would be 4.1%. The fitted force constants give no imaginary phonon.", "The solution itself came to 0.68 W/(m K), as a mean over directions. That and the figures below may be far off, and count as no values. In our tests, crystals that were too anharmonic mostly came out at 0.4 to 0.9 times their measured conductivities, but CuI at 4 times. The force constants were fitted to the forces in 140 randomly displaced supercells, with Born charges found by perturbation theory with r²SCAN.", "By direction, the solution came to 0.79 W/(m K) along a, 0.59 along b and 0.66 along c.", "The heat capacity is 1.24 MJ/(m³ K). In displacements as large as classical thermal motion's, the cubic forces are 28% of the harmonic ones. The strongest bonds set that figure, which says little of a loosely held atom. Over all the modes, most of which carry little heat, the phonons' widths are on average 9.0% of their frequencies, and would be 4.1% without four-phonon scattering. Four-phonon collisions make 22% of the scattering of those that carry the heat.", "Half of the heat is carried by phonons below 19 cm⁻¹, and nine tenths below 100, in a spectrum that reaches 191. Half is carried by free paths of over 23 nm, in modes that hold 0.63% of the heat capacity. Half is carried by phonons that are faster than 1.4 km/s, and half by those that live longer than 13 ps. These medians follow whichever modes still carry the heat, so more scattering can raise them.", "By frequency, in steps of 20 cm⁻¹ from zero, the shares of the heat are 53, 21, 7, 5, 4, 3 and 4%, with 3% above 140. By branch, counted from the lowest at each wavevector, the first 6 carry 28, 29, 16, 0, 1 and 3%, and the other 18 together 23%.", "These are the 8 modes with the largest shares of the heat on this mesh of 1,386 wavevectors, each with its number of equivalent wavevectors, its frequency, speed and lifetime, and their joint share: branch 2 at q = (1/7, 1/9, 1/11), ×8, 14 cm⁻¹, 1.9 km/s, 38 ps, 3.2%; branch 3 at q = (1/7, 0, 0), ×2, 13 cm⁻¹, 2.7 km/s, 60 ps, 3.0%; branch 2 at q = (0, 0, 1/11), ×2, 9 cm⁻¹, 1.9 km/s, 120 ps, 3.0%; branch 2 at q = (0, 1/9, 0), ×2, 9 cm⁻¹, 1.8 km/s, 110 ps, 2.7%; branch 1 at q = (1/7, 1/9, 0), ×4, 10 cm⁻¹, 1.7 km/s, 71 ps, 2.4%; branch 1 at q = (1/7, 0, 1/11), ×4, 10 cm⁻¹, 1.7 km/s, 60 ps, 2.2%; branch 3 at q = (0, 1/9, 0), ×2, 14 cm⁻¹, 2.9 km/s, 36 ps, 2.1%; branch 2 at q = (1/7, 1/9, 0), ×4, 11 cm⁻¹, 1.7 km/s, 56 ps, 1.9%. The modes nearest Γ also stand for the longer waves that the mesh misses, so their shares, and those of the lowest frequencies, depend on the mesh. The four-phonon rates are sampled at random, so the lifetime and share of a mode that is scattered mostly that way can be far off.", "It would be 40% higher without four-phonon scattering, the same with one isotope of each element, and the same by relaxation times. Tunnelling between modes gives 14% of it, or 0.10 W/(m K), which is left out of the shares of the heat above. Our own correction for the longest sound waves, which phono3py's mesh samples poorly, gives 12% of the conductivity. In grains of 100 nm, whose walls scatter every phonon, it is 0.52 W/(m K), or 76% as much. That includes 0.10 W/(m K) of tunnelling, which was calculated again with the walls' scattering added to the modes' widths. Of the heat in those grains, tunnelling aside, half is carried below 24 cm⁻¹ and nine tenths below 115, and the lowest three branches carry 63%. With tunnelling, the conductivity within such a grain is 0.61 W/(m K) along a, 0.44 along b and 0.51 along c. Tunnelling isn't calculated again for the mean values without four-phonon scattering and with one isotope of each element, but is held at 0.10 W/(m K).", "By the fitted force constants, the lowest optical mode at Γ is 35 cm⁻¹, with 83% of its kinetic energy on Au and 15% on Sb; and the lowest mode of the waves that double the cell, at q = (1/2, 1/2, 1/2), is 24 cm⁻¹, with 59% of its kinetic energy on Au and 33% on Sb. Under 40 cm⁻¹ the fit can be off by tens of cm⁻¹, and can hide a weak instability. A mode can be low because its atoms are heavy, so these shares needn't show which atom is held most loosely.", "At 300 K its phonons are strongly damped. Heat then also shifts their frequencies, which is left out, and can change the value by a third or more.", "A separate calculation of its harmonic spectrum, by frozen waves, found no imaginary mode at its own wavevectors."]}, "run_times": {"this_property": ["Drawing of randomly displaced supercells: 1 s on 4 vCPUs (Intel Xeon).", "r²SCAN+rVV10 single point, 122 runs: from 9 s (24 atoms, 12 k-points) to 31 s (40 atoms, 16 k-points) on 16 vCPUs, summing to 30 min.", "r²SCAN+rVV10 single point, 22 runs (24 atoms): from 21 s to 27 s (both of those: 2×2×2 k-mesh) on 4 vCPUs (AMD EPYC), summing to 8.3 min.", "r²SCAN DFPT permittivity and Born charges with their ground state (8 atoms, 105 k-points, further k-points of its own for the field's response): 35 s on 16 vCPUs (Intel Xeon).", "phono3py and FourPhonon, phonon Boltzmann transport with three-phonon scattering and randomly sampled four-phonon processes, after a fit of force constants to given forces (8 atoms, 1,386 three-phonon q-points): 3.9 min on 16 vCPUs (Intel Xeon).", "Together these used 9.9 vCPU-hours."]}}